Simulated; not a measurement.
{"formula": "BeCdGe2P4", "space_group": "I-4", "property": "point defect", "of": {"defect": "C on P's site"}, "method": {"name": "HSE06 supercell at one k-point, with the atoms held where r²SCAN left them after a search in PBEsol, and corrected for its size", "program": "VASP 6.6.1, with our DFT code for the band gap and the permittivities, and pydefect 0.10.1 for the correction"}, "notes": ["Charges from +1 to −1 were calculated, in a supercell of 48 atoms whose images lie 10.1 Å apart. There, at one mean-value k-point, away from Γ, VASP relaxed ten defect structures with PBEsol, and then, with r²SCAN, the best at each charge that the defect held. A relaxation stops, often at its first step in the second functional, once it is predicted to gain under 4 meV more in the first or 8 meV in the second, and that gain is counted. One that runs out of steps may have up to 50 meV left. The size correction (after Kumagai and Oba) uses a static permittivity of 12.0 to 12.4 by axis.", "Only the nearest neighbours are listed, so longer bonds may be left out.", "A shallow level's depth isn't the hybrid's own, since the model takes its mass and permittivity from the study in r²SCAN.", "The remaining notes are on the crystal's structure and ground state.", "The gap in r²SCAN is typically 20 to 30% too narrow, by our tests."], "caution": "Some of these results are doubtful; see the notes after them.", "structure": {"cell": {"a": 5.444, "c": 10.735}, "sites": [["Be", "2a", 0, 0, 0], ["Cd", "2c", 0, 0.5, 0.25], ["Ge", "2b", 0, 0, 0.5], ["Ge", "2d", 0, 0.5, 0.75], ["P", "8g", 0.2247, 0.2538, 0.8854]], "relaxed_in": "r²SCAN", "starting_structure": "a calculated one from the Open Quantum Materials Database"}, "values": {"host_band_gap_eV": 1.72, "stable_charges": [0, -1], "transition_levels": [{"charges": "0/-1", "above_valence_band_eV": 0.04, "below_conduction_band_eV": 1.68, "kind": "shallow acceptor"}]}, "ground_state": {"method": "r²SCAN", "program": "our DFT code", "energy_above_hull_meV_per_atom": 44, "magnetic_order": "none"}, "notes_on_the_results": {"notes": ["VASP then ran HSE06 on two of the defect's structures and on the perfect cell, with the atoms held. Those are the states that were stable in r²SCAN or might become so, and the hybrid hasn't tested any other charge. The valence-band top is the perfect cell's highest level, moved by r²SCAN's step from its k-point to the true top, and the gap of 1.7 eV is HSE06's by our DFT code.", "As the Fermi level rises through the gap, the defect's charge goes from 0 to −1. (0/−1) is shallow: no deeper state of its hole was found, and a hydrogen-like model with a calculated band mass of 0.39 free-electron masses binds it by roughly 0.036 eV. No positive state was found to be stable in the gap.", "Counting from the valence-band top, the study from r²SCAN's energies, in the same gap, has (0/−1) shallow, about 0.036 eV from the valence-band top by a hydrogen-like model.", "At a charge of −1, it has 1 Be at 1.84 Å, 2 Ge at 1.98 Å and 1 Cd at 2.26 Å, where P had 1 Be at 2.22 Å, 2 Ge at 2.32 to 2.36 Å and 1 Cd at 2.50 Å.", "In HSE06 some of the charge is in a band at a charge of 0, so that state is left out.", "These further numbers aren't settled. A state at a charge of 0 isn't counted, since some of the charge is in a band. If it is counted, then by HSE06's own states, at 0 and −1, (0/−1) lies 0.22 eV above the valence-band top. The energy of so spread a hole depends on the cell. At its one k-point, the perfect crystal's highest filled level lies 0.15 eV below the valence-band top, and the hole gains up to 0.14 eV by exchange with itself."], "on_the_method": {"known_error": "Only two deep acceptors' levels were checked, which were 0.06 and 0.13 eV deeper than measured."}}, "run_times": {"this_property": ["Our DFT code, r²SCAN single point (8 atoms, 75 k-points): 9 s on 4 vCPUs (Intel Xeon Platinum 8259CL).", "Our DFT code, HSE06 single point with band energies (8 atoms, 5×5×5 k-mesh, bands at 4 k-points): 77 s on 16 vCPUs (Intel Xeon).", "Our DFT code, r²SCAN single point with band energies (8 atoms, 128 k-points, bands at 4 k-points): 9 s on 4 vCPUs (Intel Xeon).", "Our DFT code, r²SCAN DFPT Γ-point phonons, permittivity and Born charges with their ground state (8 atoms, 5×5×5 k-mesh, further k-points of its own for the field's response): 23 s on 16 vCPUs (AMD EPYC).", "pydefect, finite-size charge corrections, 10 runs: 1 to 2 s each on 4 vCPUs (AMD EPYC), summing to 19 s.", "Its runs, timed or not, include those on the perfect crystal, and the semilocal search for the defect's structures."]}}